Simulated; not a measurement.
{"material": "In(101) on Sr-ended SrMoO₃(001) (cubic perovskite structure)", "family": "metal films on metallic oxides", "design": {"metal": "In(101)", "substrate": "SrMoO3(001):Sr"}, "interface": "In(101) on Sr-ended SrMoO₃(001) (cubic perovskite structure)", "metal_structure": "body-centred tetragonal", "model": "A clean film on a clean face, at 0 K. It is strained to a common cell with at least six of its atoms to a layer, and never to a smaller one or a multiple of that, even where the two lattices match, so it usually meets the face at many different sites. The work of adhesion is the work to part them, or twice the metal's surface energy if that is less. The contact angle follows from it by the Young–Dupré equation.", "method": "r²SCAN+rVV10 with PAW, in the DFT code. The learned potential PET-MAD searched for the face's reconstruction and the film's placing, and DFT relaxed the lowest that it found, with the ceramic's lower half held and the film's outer layers rigid. There is no dipole correction. Each material's crystal, the ceramic's surface energy and the metal's were calculated once beforehand, and aren't among this design's timed runs. The crystals are from the DFT code, and a surface energy whose method isn't given above is from the DFT code.", "check_against_measurements": {"summary": "No measurement of wetting was found for these crystals, so the values are unchecked. On insulating oxides and halides, the same method's changes were 0.73 J/m² off, against 0.84 for predicting none.", "properties": {}}, "known_limit": "There is no Hubbard U, and no spin unless the metal is a magnet, so the oxide's metal ions at the cut face may be poorly described.", "warnings": ["This face's ending names its highest atoms, or an ionic crystal's highest cation, which needn't make up its whole outer plane."], "caution": "Some of these results are doubtful; see the notes after them.", "work_of_adhesion_J_per_m2": 0.82, "work_to_part_J_per_m2": 0.82, "work_to_part_before_sides_relax_J_per_m2": 1.01, "work_to_part_by_PET_MAD_J_per_m2": 0.56, "given_back_as_sides_relax_J_per_m2": {"film": 0.03, "ceramic": 0.16}, "contact_angle_degrees": 55, "metal_surface_energy_J_per_m2": 0.52, "ceramic_surface_energy_mean_of_both_faces_J_per_m2": 1.56, "first_layer_above_highest_ceramic_atom_angstrom": 3.14, "first_layer_to_nearest_ceramic_atom": {"In–Sr": {"least_angstrom": 3.44, "mean_angstrom": 3.59, "film_atoms": 8, "film_atoms_near_the_least": 8, "near_means_within_angstrom": 0.35}, "In–O": {"least_angstrom": 3.09, "mean_angstrom": 3.55, "film_atoms": 8, "film_atoms_near_the_least": 3, "near_means_within_angstrom": 0.35}, "In–Mo": {"least_angstrom": 4.98, "mean_angstrom": 5.34, "film_atoms": 8, "film_atoms_near_the_least": 4, "near_means_within_angstrom": 0.35}}, "in_the_top_angstrom_of_a_cell_of_the_bare_face": "1 O and 1 Sr", "area_angstrom2": 78.4, "film_principal_strains": [0.0642, -0.03], "angle_as_laid_between_film_shortest_in_plane_bond_and_face_shortest_repeat_degrees": 18.4, "k_mesh": [3, 3, 1], "crystals": ["SrMoO₃ is indexed in Pm-3m, with a = 3.961 Å, as DFT relaxed it. It started from the Materials Project's entry mp-18747, which PET-MAD relaxed first."], "structure_relaxed_by_PET_MAD": {"cell_angstrom": [[3.961, 7.922, 0.0], [-7.922, 3.961, 0.0], [0.0, 0.0, 32.086]], "elements": ["Sr", "Sr", "Sr", "Sr", "Sr", "O", "O", "O", "O", "O", "Mo", "Mo", "Mo", "Mo", "Mo", "O", "O", "O", "O", "O", "O", "O", "O", "O", "O", "Sr", "Sr", "Sr", "Sr", "Sr", "O", "O", "O", "O", "O", "Mo", "Mo", "Mo", "Mo", "Mo", "O", "O", "O", "O", "O", "O", "O", "O", "O", "O", "Sr", "Sr", "Sr", "Sr", "Sr", "O", "O", "O", "O", "O", "Mo", "Mo", "Mo", "Mo", "Mo", "O", "O", "O", "O", "O", "O", "O", "O", "O", "O", "In", "In", "In", "In", "In", "In", "In", "In", "In", "In", "In", "In", "In", "In", "In", "In", "In", "In", "In", "In", "In", "In", "In", "In", "In", "In", "In", "In", "In", "In", "In", "In"], "positions_angstrom": [[-1.981, 1.958, 15.364], [-2.012, 5.958, 15.326], [-1.926, 9.902, 15.352], [-5.98, 5.952, 15.337], [2.025, 5.884, 15.326], [-3.968, 3.922, 15.33], [-3.963, 7.925, 15.322], [3.978, 7.941, 15.328], [0.062, 3.938, 15.332], [-0.03, 7.979, 15.327], [-3.956, 3.961, 13.407], [-3.954, 7.923, 13.4], [3.966, 7.922, 13.408], [0.002, 3.964, 13.41], [0.006, 7.923, 13.411], [-1.974, 3.966, 13.412], [-1.975, 7.924, 13.375], [-5.935, 3.964, 13.377], [1.988, 3.964, 13.366], [1.986, 7.924, 13.405], [0.009, 9.903, 13.355], [-3.951, 5.94, 13.4], [-3.953, 9.903, 13.386], [0.006, 1.982, 13.374], [0.008, 5.944, 13.413], [-1.982, 1.977, 11.377], [-1.981, 5.939, 11.367], [-1.98, 9.9, 11.378], [-5.947, 5.939, 11.375], [1.978, 5.939, 11.37], [-3.949, 3.974, 11.41], [-3.955, 7.92, 11.406], [-0.003, -0.001, 11.41], [-0.008, 3.973, 11.411], [0.011, 7.91, 11.411], [-3.961, 3.961, 9.437], [-3.961, 7.922, 9.437], [0.0, 0.0, 9.437], [-0.0, 3.961, 9.437], [-0.0, 7.922, 9.437], [-1.98, 3.961, 9.437], [-1.98, 7.922, 9.437], [-5.941, 3.961, 9.437], [1.98, 3.961, 9.437], [1.98, 7.922, 9.437], [-3.961, 1.98, 9.437], [-3.961, 5.941, 9.437], [-3.961, 9.902, 9.437], [-0.0, 1.98, 9.437], [0.0, 5.941, 9.437], [-1.98, 1.98, 7.331], [-1.98, 5.941, 7.331], [-1.98, 9.902, 7.331], [-5.941, 5.941, 7.331], [1.981, 5.941, 7.331], [-3.96, 3.96, 7.475], [-3.96, 7.921, 7.475], [-3.96, 11.882, 7.475], [0.001, 3.96, 7.475], [0.001, 7.921, 7.475], [-3.96, 3.961, 5.55], [-3.96, 7.922, 5.55], [-7.921, 3.961, 5.55], [0.0, 3.961, 5.55], [0.0, 7.922, 5.55], [-1.98, 3.96, 5.5], [-1.98, 7.921, 5.5], [-5.941, 3.96, 5.5], [-5.941, 7.921, 5.5], [1.981, 7.921, 5.5], [0.0, 9.902, 5.501], [-3.961, 5.941, 5.501], [-3.961, 9.902, 5.501], [0.0, 1.98, 5.501], [0.0, 5.941, 5.501], [-2.073, 7.467, 18.649], [-0.59, 12.899, 18.59], [-3.193, 10.385, 18.689], [-1.656, 15.871, 18.627], [-4.056, 13.367, 18.646], [-6.567, 10.969, 18.647], [-5.079, 16.325, 18.582], [0.319, 9.937, 18.684], [1.03, 13.42, 21.252], [-1.458, 10.988, 21.257], [-3.927, 8.449, 21.252], [-2.439, 13.953, 21.267], [-4.919, 11.437, 21.277], [-3.456, 16.913, 21.244], [-5.89, 14.423, 21.261], [-0.448, 8.005, 21.263], [2.546, 13.932, 23.887], [0.07, 11.456, 23.887], [-2.405, 8.98, 23.887], [-0.92, 14.427, 23.887], [-3.395, 11.951, 23.887], [-5.871, 9.476, 23.887], [-4.386, 14.922, 23.887], [-6.861, 12.446, 23.887], [0.868, 15.023, 26.586], [-1.607, 12.547, 26.586], [-4.083, 10.072, 26.586], [-2.598, 15.518, 26.586], [-5.073, 13.042, 26.586], [-7.549, 10.567, 26.586], [1.858, 12.052, 26.586], [-0.617, 9.576, 26.586]]}, "structure_relaxed_by_DFT": {"cell_angstrom": [[3.961, 7.922, 0.0], [-7.922, 3.961, 0.0], [0.0, 0.0, 32.086]], "elements": ["Sr", "Sr", "Sr", "Sr", "Sr", "O", "O", "O", "O", "O", "Mo", "Mo", "Mo", "Mo", "Mo", "O", "O", "O", "O", "O", "O", "O", "O", "O", "O", "Sr", "Sr", "Sr", "Sr", "Sr", "O", "O", "O", "O", "O", "Mo", "Mo", "Mo", "Mo", "Mo", "O", "O", "O", "O", "O", "O", "O", "O", "O", "O", "Sr", "Sr", "Sr", "Sr", "Sr", "O", "O", "O", "O", "O", "Mo", "Mo", "Mo", "Mo", "Mo", "O", "O", "O", "O", "O", "O", "O", "O", "O", "O", "In", "In", "In", "In", "In", "In", "In", "In", "In", "In", "In", "In", "In", "In", "In", "In", "In", "In", "In", "In", "In", "In", "In", "In", "In", "In", "In", "In", "In", "In", "In", "In"], "positions_angstrom": [[-2.011, 1.984, 15.351], [-1.99, 5.92, 15.308], [-1.953, 9.9, 15.325], [-5.96, 5.988, 15.306], [2.037, 5.934, 15.323], [-3.934, 3.956, 15.314], [-3.972, 7.925, 15.311], [3.968, 7.903, 15.334], [0.011, 3.959, 15.322], [-0.025, 7.966, 15.324], [-3.962, 3.964, 13.39], [-3.955, 7.925, 13.39], [3.963, 7.928, 13.398], [-0.001, 3.965, 13.394], [0.004, 7.921, 13.396], [-1.979, 3.964, 13.353], [-1.978, 7.921, 13.353], [-5.94, 3.967, 13.365], [1.983, 3.965, 13.352], [1.983, 7.924, 13.373], [0.001, 9.905, 13.344], [-3.96, 5.944, 13.358], [-3.956, 9.906, 13.354], [-0.0, 1.984, 13.365], [0.003, 5.945, 13.374], [-1.98, 1.981, 11.388], [-1.979, 5.943, 11.38], [-1.979, 9.904, 11.386], [-5.942, 5.944, 11.382], [1.983, 5.943, 11.384], [-3.964, 3.966, 11.385], [-3.958, 7.922, 11.385], [-0.0, 0.004, 11.389], [0.0, 3.965, 11.387], [0.006, 7.915, 11.388], [-3.961, 3.961, 9.437], [-3.961, 7.922, 9.437], [0.0, 0.0, 9.437], [0.0, 3.961, 9.437], [0.0, 7.922, 9.437], [-1.98, 3.961, 9.437], [-1.98, 7.922, 9.437], [-5.941, 3.961, 9.437], [1.98, 3.961, 9.437], [1.98, 7.922, 9.437], [-3.961, 1.98, 9.437], [-3.961, 5.941, 9.437], [-3.961, 9.902, 9.437], [0.0, 1.98, 9.437], [0.0, 5.941, 9.437], [-1.98, 1.98, 7.331], [-1.98, 5.941, 7.331], [-1.98, 9.902, 7.331], [-5.941, 5.941, 7.331], [1.981, 5.941, 7.331], [-3.96, 3.96, 7.475], [-3.96, 7.921, 7.475], [-3.96, 11.882, 7.475], [0.001, 3.96, 7.475], [0.001, 7.921, 7.475], [-3.96, 3.961, 5.55], [-3.96, 7.922, 5.55], [-7.921, 3.961, 5.55], [0.0, 3.961, 5.55], [0.0, 7.922, 5.55], [-1.98, 3.96, 5.5], [-1.98, 7.921, 5.5], [-5.941, 3.96, 5.5], [-5.941, 7.921, 5.5], [1.981, 7.921, 5.5], [0.0, 9.902, 5.501], [-3.961, 5.941, 5.501], [-3.961, 9.902, 5.501], [0.0, 1.98, 5.501], [0.0, 5.941, 5.501], [-2.113, 6.797, 18.629], [-1.028, 13.393, 18.599], [-3.219, 9.691, 18.582], [-2.07, 16.349, 18.545], [-4.092, 12.632, 18.325], [-7.03, 11.484, 18.379], [-5.059, 15.666, 18.418], [-0.083, 10.474, 18.48], [0.992, 12.753, 20.96], [-1.924, 11.415, 20.957], [-4.012, 7.841, 21.001], [-2.906, 14.358, 20.956], [-5.048, 10.833, 20.95], [-3.876, 17.364, 20.946], [-5.955, 13.77, 20.912], [-0.863, 8.49, 20.968], [2.796, 14.028, 23.618], [0.32, 11.552, 23.618], [-2.155, 9.076, 23.618], [-0.67, 14.523, 23.618], [-3.145, 12.047, 23.618], [-5.621, 9.572, 23.618], [-4.136, 15.018, 23.618], [-6.611, 12.542, 23.618], [1.118, 15.119, 26.317], [-1.357, 12.643, 26.317], [-3.833, 10.168, 26.317], [-2.348, 15.614, 26.317], [-4.823, 13.138, 26.317], [-7.299, 10.663, 26.317], [2.108, 12.148, 26.317], [-0.367, 9.672, 26.317]]}, "notes_on_the_results": {"warnings": ["The first layer's atoms have moved sideways against one another by 0.7 Å in rms, so that layer has turned or rearranged under the rest of the film, and the results are for that structure. In PET-MAD this placing takes 0.56 J/m² to part, against a median of 0.55 for all 16."]}, "run_times": ["search of a film's placings with PET-MAD (107 atoms): 81 s on 16 vCPUs (AMD EPYC).", "r²SCAN+rVV10 relaxation of a slab, 5 runs (32 to 107 atoms): 33 to 1,208 s each on 16 vCPUs (AMD EPYC).", "r²SCAN+rVV10 relaxation of a joined cell (107 atoms): 107 s on 16 vCPUs (AMD EPYC).", "r²SCAN+rVV10 relaxation of a bare slab, 2 runs (75 atoms): 77 to 308 s each on 16 vCPUs (AMD EPYC).", "r²SCAN+rVV10 relaxation of a bare film in the DFT code, 2 runs (32 atoms): 60 to 77 s each on 16 vCPUs (AMD EPYC)."]}